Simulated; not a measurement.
{"formula": "Dy2Tc2O7", "space_group": "Fd-3m", "property": "phonon spectrum", "method": {"name": "harmonic phonons by finite displacements in r²SCAN", "program": "Our DFT code for the forces and phonopy 4.13 for the interpolation, with our own scripts for the force constants and sums", "known_error": "In our tests of r²SCAN on magnetic insulators, mostly with a U, the highest optical frequency at Γ, without any longitudinal shift, was typically 1% from the measured one and at worst 35% (17 crystals), and the entropy, which lacks the spins' part, up to 22% too low (4)."}, "notes": ["The force constants are from frozen waves at 4 distinct wavevectors, on a superlattice that is at least 14 Å across.", "Its magnetic state has less symmetry than its space group, as has any distortion that comes with it, which can split modes, and where it makes two kinds of one named point, the softer is listed.", "The LO–TO splitting is from Born charges and ε∞ found by perturbation theory in our DFT code with PBEsol+U, on the crystal as relaxed in PBEsol+U, with a U of 3.5 eV on Tc, so the longitudinal modes and the highest frequency are less sure than the rest.", "The sums over the modes are given whether or not the crystal survives to each temperature, and leave out anharmonicity, thermal expansion and the spins' part.", "The sums also lack the part of the 4f electrons that are held in the core.", "An instability between the calculated wavevectors could be missed, as could a weak one to a uniform strain.", "The Debye temperature is that of a Debye spectrum with the same mean frequency, and can lie far from the usual one, which rests on the sound waves.", "The dispersion's lines are in the reciprocal axes of the conventional cell, and run from Γ up to the wave that doubles the primitive cell. A point with * is interpolated, which is least sure for the lowest branches, and can make a real mode imaginary. At ζ = 0 the longitudinal modes have their shift for that direction. The moments make some equivalent directions unlike. Each line is only one of those, and its indices don't say which.", "Our tests of these vibrations against measurement had no crystal with a partly filled 4f shell in the core.", "The remaining notes are on the crystal's structure and ground state.", "Dy is calculated as trivalent, with its 4f electrons held in the core, so their moment and levels are left out. Its PAW file is pslibrary's, regenerated with an added f projector that was set by agreement with VASP.", "r²SCAN can choose the wrong magnetic order, or give one to a crystal that really has none."], "caution": "The crystal's structure or ground state is in some doubt; see the notes after the results.", "structure": {"origin_choice": 2, "cell": {"a": 10.21}, "sites": [["Dy", "16c", 0, 0, 0], ["Tc", "16d", 0.5, 0.5, 0.5], ["O", "8a", 0.125, 0.125, 0.125], ["O", "48f", 0.4132, 0.125, 0.125]], "relaxed_in": "r²SCAN", "starting_structure": "a calculated one from the Materials Project"}, "values": {"has_imaginary_modes": false, "highest_frequency_cm-1": 761, "optical_frequencies_at_gamma_cm-1": [59, 59, 60, 93, 94, 103, 110, 110, 132, 137, 137, 179, 182, 185, 185, 195, 202, 228, 228, 236, 256, 256, 256, 268, 276, 276, 276, 307, 320, 320, 337, 337, 343, 349, 356, 376, 380, 386, 386, 420, 426, 426, 441, 444, 448, 460, 460, 498, 534, 540, 540, 563, 566, 566, 603, 606, 606, 627, 633, 633, 744, 747, 747], "frequencies_at_zone_boundary_cm-1": {"L": [60, 67, 67, 78, 79, 97, 97, 122, 123, 126, 132, 133, 155, 167, 172, 173, 184, 184, 189, 196, 203, 205, 207, 214, 222, 262, 283, 284, 291, 300, 308, 319, 332, 333, 340, 349, 360, 370, 380, 383, 387, 395, 407, 408, 429, 439, 450, 454, 454, 466, 526, 527, 548, 564, 570, 575, 605, 617, 621, 626, 630, 633, 682, 747, 748, 751], "X": [66, 67, 82, 82, 88, 89, 110, 112, 120, 120, 131, 141, 168, 173, 174, 186, 186, 191, 195, 195, 198, 199, 199, 207, 229, 229, 261, 261, 303, 303, 320, 328, 333, 348, 357, 358, 363, 363, 366, 382, 382, 382, 411, 414, 414, 430, 448, 457, 457, 466, 518, 543, 560, 565, 565, 572, 613, 615, 615, 628, 629, 640, 714, 714, 751, 757]}, "dispersion_cm-1": {"(ζ, 0, 0)": {"ζ = 0": [0, 0, 0, 59, 59, 60, 93, 94, 103, 110, 123, 132, 137, 142, 179, 182, 185, 185, 195, 202, 228, 236, 238, 256, 256, 256, 268, 276, 276, 276, 307, 320, 320, 337, 338, 343, 349, 356, 376, 380, 386, 420, 423, 426, 432, 441, 444, 447, 460, 493, 498, 534, 540, 563, 566, 566, 603, 605, 606, 627, 632, 633, 684, 744, 747, 747], "ζ = 1/2*": [51, 52, 67, 68, 68, 90, 97, 106, 115, 119, 127, 134, 144, 158, 167, 169, 180, 193, 194, 198, 213, 221, 222, 223, 241, 263, 267, 271, 296, 303, 308, 315, 322, 329, 345, 349, 363, 367, 372, 382, 382, 410, 416, 420, 423, 429, 448, 451, 461, 469, 527, 534, 540, 563, 568, 574, 609, 610, 614, 629, 630, 633, 691, 741, 747, 751], "ζ = 1": [67, 68, 81, 82, 87, 88, 109, 110, 120, 121, 129, 136, 168, 169, 172, 182, 185, 187, 191, 198, 198, 200, 203, 203, 240, 252, 260, 268, 290, 302, 320, 324, 332, 347, 356, 357, 363, 364, 368, 382, 383, 401, 404, 410, 415, 420, 449, 458, 459, 462, 524, 536, 562, 568, 570, 574, 613, 617, 625, 626, 628, 633, 713, 720, 752, 755]}, "(ζ, ζ, 0)": {"ζ = 0": [0, 0, 0, 59, 59, 60, 93, 94, 103, 110, 123, 132, 137, 142, 179, 182, 185, 185, 195, 202, 228, 236, 238, 256, 256, 256, 268, 276, 276, 276, 307, 320, 320, 337, 338, 343, 349, 356, 376, 380, 386, 420, 423, 426, 432, 441, 444, 447, 460, 493, 498, 534, 540, 563, 566, 566, 603, 605, 606, 627, 632, 633, 684, 744, 747, 747], "ζ = 1/2*": [63, 65, 69, 72, 80, 89, 101, 117, 126, 129, 131, 134, 149, 165, 166, 171, 176, 188, 195, 199, 206, 207, 214, 219, 230, 253, 267, 283, 285, 310, 317, 322, 326, 329, 335, 359, 359, 369, 373, 378, 394, 399, 404, 413, 422, 441, 447, 450, 460, 464, 522, 536, 550, 566, 566, 574, 607, 613, 618, 628, 630, 633, 689, 734, 749, 758], "ζ = 1": [66, 67, 82, 82, 88, 89, 110, 112, 120, 120, 131, 141, 168, 173, 174, 186, 186, 191, 195, 195, 198, 199, 199, 207, 229, 229, 261, 261, 303, 303, 320, 328, 333, 348, 357, 358, 363, 363, 366, 382, 382, 382, 411, 414, 414, 430, 448, 457, 457, 466, 518, 543, 560, 565, 565, 572, 613, 615, 615, 628, 629, 640, 714, 714, 751, 757]}, "(ζ, ζ, ζ)": {"ζ = 0": [0, 0, 0, 59, 59, 60, 93, 94, 104, 110, 118, 134, 137, 141, 179, 182, 185, 185, 195, 208, 228, 236, 236, 256, 256, 256, 268, 276, 276, 276, 307, 320, 320, 337, 338, 343, 349, 356, 379, 380, 386, 420, 424, 426, 432, 441, 447, 447, 460, 488, 498, 536, 540, 563, 566, 566, 603, 606, 606, 625, 632, 633, 683, 744, 747, 747], "ζ = 1/4*": [45, 46, 60, 68, 69, 88, 96, 97, 113, 117, 132, 135, 139, 149, 173, 177, 179, 185, 194, 205, 220, 223, 225, 228, 233, 266, 270, 275, 294, 299, 303, 315, 323, 330, 340, 346, 359, 364, 377, 382, 390, 409, 414, 418, 430, 438, 447, 450, 459, 470, 529, 531, 533, 564, 568, 572, 604, 610, 613, 626, 632, 633, 683, 745, 747, 749], "ζ = 1/2": [60, 67, 67, 78, 79, 97, 97, 122, 123, 126, 132, 133, 155, 167, 172, 173, 184, 184, 189, 196, 203, 205, 207, 214, 222, 262, 283, 284, 291, 300, 308, 319, 332, 333, 340, 349, 360, 370, 380, 383, 387, 395, 407, 408, 429, 439, 450, 454, 454, 466, 526, 527, 548, 564, 570, 575, 605, 617, 621, 626, 630, 633, 682, 747, 748, 751]}}, "density_of_states": {"bin_width_cm-1": 40, "percent_of_modes": [0, 7, 6, 7, 10, 8, 4, 5, 8, 8, 6, 6, 0, 4, 5, 9, 0, 2, 4, 0]}, "mean_frequency_cm-1": 345, "mean_frequency_by_element_cm-1": {"Dy": 122, "Tc": 247, "O": 438}, "debye_temperature_of_the_mean_frequency_K": 663, "widest_gap_cm-1": 40, "branch_groups": [{"branches": 56, "range_cm-1": [0, 577], "kinetic_energy_percent": {"O": 58, "Dy": 21, "Tc": 21}}, {"branches": 6, "range_cm-1": [603, 640], "kinetic_energy_percent": {"O": 98}}, {"branches": 4, "range_cm-1": [680, 761], "kinetic_energy_percent": {"O": 96}}], "zero_point_energy_meV_per_atom": 64.2, "vibrational_free_energy_meV_per_atom": {"50 K": 64, "100 K": 62, "200 K": 53, "298 K": 35, "600 K": -54, "1000 K": -228}, "vibrational_entropy_J_per_K_mol_atoms": {"50 K": 1.5, "100 K": 5.3, "200 K": 13.4, "298 K": 20.4, "600 K": 35.5, "1000 K": 47.6}, "isochoric_heat_capacity_J_per_K_mol_atoms": {"50 K": 3.2, "100 K": 8.2, "200 K": 15.5, "298 K": 19.3, "600 K": 23.2, "1000 K": 24.3}, "isochoric_specific_heat_at_298_K_J_per_g_K": 0.336, "mean_on_site_force_constant_N_per_m": {"Dy": 194, "Tc": 443, "O": 206}, "rms_displacement_along_one_axis_at_298_K_Å": {"Dy": 0.074, "Tc": 0.053, "O": 0.074}, "rms_displacement_along_one_axis_at_0_K_Å": {"Dy": 0.033, "Tc": 0.03, "O": 0.054}}, "ground_state": {"method": "r²SCAN", "program": "our DFT code", "energy_above_hull_meV_per_atom": 0, "magnetic_order_without_4f_moments": "antiferromagnetic"}, "notes_on_the_results": {"notes": ["The optical frequencies at Γ are without the shift of the longitudinal modes, which takes none above the highest.", "The zone's boundary is listed only where a wave doubles the cell. The softest mode there has 100% of its kinetic energy on Dy, and moves the atoms mostly across the wavevector. Dy moves furthest.", "The forces are those of its calculated antiferromagnetic order at 0 K.", "The remaining notes are on the crystal's structure and ground state.", "In its magnetic order, a distortion shifts atoms by up to 0.01 Å, which is averaged out in the structure that is given.", "Without a U, the gap in r²SCAN of a compound with moments on an open d shell can be several times too narrow."]}, "run_times": {"this_property": ["Our DFT code, r²SCAN single point, 83 runs (spin-polarised): from 29 s (44 atoms, 64 k-points) to 2.9 min (88 atoms, 32 k-points) on 16 vCPUs, summing to 2.0 h.", "Our DFT code, PBEsol+U single point (44 atoms, 36 k-points, spin-polarised): 71 s on 4 vCPUs (AMD EPYC).", "Our DFT code, PBEsol+U single point (44 atoms, 72 k-points, spin-polarised): 33 s on 16 vCPUs (AMD EPYC).", "Our DFT code, PBEsol+U relaxation (44 atoms, 36 k-points, spin-polarised, 6 steps): 1.9 min on 16 vCPUs (AMD EPYC).", "Our DFT code, PBEsol+U single point with band energies, 2 runs (44 atoms, 72 k-points, spin-polarised): 50 s (bands at 6 k-points) and 82 s (bands at 29 k-points) on 16 vCPUs (AMD EPYC).", "Our DFT code, PBEsol+U DFPT permittivity and Born charges with their ground state (44 atoms, 36 k-points, 144-point k-mesh for the field's response in a reduced basis, spin-polarised): 7.6 min on 32 vCPUs (AMD EPYC).", "phonopy, phonon spectrum and thermal properties from given force constants (22 atoms): 7 s on 4 vCPUs (AMD EPYC).", "phonopy, phonon density of states from given force constants (22 atoms): 4 s on 4 vCPUs (AMD EPYC).", "phonopy, phonon dispersion from given force constants (22 atoms): 2 s on 4 vCPUs (AMD EPYC).", "Together these used 37 vCPU-hours."]}}